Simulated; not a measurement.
{"step": "IrF6* + H* → IrF5* + HF*", "face": "Ir(100)", "about": "Part of a network of reactions for the thermal atomic layer deposition of Ir on itself. The slab was cut from the crystal at rev-vdW-DF2's lattice (a = 3.859 Å), and is 7.7 Å thick, with its lowest 60% of atoms held. In rev-vdW-DF2 its surface energy is 22% above that of the lowest face that was tried, (111). In rev-vdW-DF2's tests of this slab with Cl, CO and an adatom, a finer k-mesh than the energies' moved an energy of adsorption by up to 0.009 eV (0.5%), a wider cell (where the site was the same) by 0.02 eV (0.9%), and more held layers by 0.06 eV (3.3%), where the percentages are of those energies' mean size. This face is as it was cut. A real clean Ir(100) takes on a denser, nearly hexagonal top layer, which many adsorbates undo, and which wasn't calculated.", "method": "Plane-wave PAW DFT in our DFT code. rev-vdW-DF2 made the structures and vibrations, from starts that learned potentials proposed, and r²SCAN+rVV10, optB88-vdW and RPBE are single points on those structures. optB88-vdW is close kin to rev-vdW-DF2, so their agreement shows little, and RPBE has no dispersion, so it binds large fragments too weakly. A star marks what is adsorbed. Each fragment is alone in its cell on a clean face, where a film that grows is crowded and rough. Energies are electronic, with no zero-point energy unless they say so. The slab is Ir80, with its lowest 48 atoms held, in a cell of 1.19 nm² by 25 Å, with a dipole correction. Its k-mesh is 2×2 shifted for structures and 3×3 shifted for energies, which are extrapolated from a Gaussian smearing of 0.2 eV. Each energy had a search for lower electronic states. rev-vdW-DF2's also tested for a magnet, and the other methods have spin only where it found one. Reactants and products are each at their lowest found, and apart, from runs that aren't among those timed here. For a metal complex that any cycle doses, a whole silane, H2, O2, O3 and N2O, that is only among the forms in which it lands from the gas.", "search": "The learned potential PET-MAD began 36 scans and 80 guesses with the bonds half made, and refined the lowest.", "known_errors": ["Against 9 binding energies of H, O and small molecules on Ru, Rh and Ir, derived from measurements, the mean absolute error was 0.33 eV (29% of the mean size) in rev-vdW-DF2, 0.49 (43%) in r²SCAN+rVV10, 0.33 (29%) in optB88-vdW and 0.29 (25%) in RPBE. In rev-vdW-DF2, all of them were too strong. RPBE's error is mostly that of NH₃ and two alkanes, which it binds too weakly or not at all. In rev-vdW-DF2, 7 differences between them of over 0.2 eV (0.61 on average) were 25% off, and 100% had the right sign. So rev-vdW-DF2 missed our pass mark (0.2 eV and 25%, with differences under 50% off and 85% right in sign). Trends between faces are barely tested. No measured case had a halogen, a precursor or a large ligand, or was on Mo or a compound.", "In all 26 whole reactions that were checked against tabulated enthalpies (of metal halides, carbonyls and RuO₄), all four methods put the way from the gaseous precursor to the film too far uphill, by a mean 1.6 to 1.9 eV a molecule (47% to 57% of the mean size). Their spread doesn't show this error, and how it's shared among the steps is unknown.", "A random 162 steps were searched again on PET-MAD alone, about three times as hard and from another seed. In rev-vdW-DF2 its top was over 0.1 eV lower (about 14% of a typical barrier) in 24, and that much higher in 11. Only 10 of the lower ones were converged saddles that lead to the products, and those were at most 0.5 eV lower.", "As a test of the program alone, VASP made r²SCAN+rVV10 single points on the same structures for 1099 steps of smaller fragments without spin. Its barriers differed from our DFT code's by a mean 0.004 eV (0.6% of their mean size), and by at most 0.03."], "outcome": "Its barrier is unknown, which doesn't show that the step is slow. The search with the potential found no path from these reactants to these products.", "reaction_energy_eV": {"rev-vdW-DF2": -0.97, "r²SCAN+rVV10": -0.94, "optB88-vdW": -0.88, "RPBE": -1.08, "range": "0.20 eV, 21% of their mean size (0.09 eV without RPBE)", "signs": "agree"}, "run_times": ["a search for a fragment's poses with the learned potential PET-MAD (87 atoms): 907 s on 16 vCPUs (AMD EPYC).", "a search for a step's saddles with the learned potential PET-MAD (88 atoms): 3,165 s on 16 vCPUs (AMD EPYC)."]}